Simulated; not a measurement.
{"formula": "PdAg3Au8", "space_group": "P-1", "property": "orbital make-up of the electronic states", "method": {"name": "r²SCAN, with Löwdin's projections of the states", "program": "our DFT code", "known_error": "In our tests on 61 crystals, our DFT code and VASP agreed within 0.05 eV on a centre and 1 point on a share nine times in ten, but another choice of orbitals often changes a share by 10 to 60% of itself, and typically moves a centre by 0.1 eV, or by 0.3 for an early metal's d and 0.7 for a metal's p."}, "notes": ["Our DFT code projects the states on free atoms' orbitals, made orthogonal by Löwdin's method, and our own script averages over energy, so counts and shares are approximate.", "A shell's centre is the mean energy of the middle 80% of its filled states, over all its element's atoms, and its marks are the means around their 10% and 90% points. Its count includes its share of the bonds, so a formally empty shell has one too.", "Energies are from the Fermi level, and states are counted down to −12 eV. A shell may have gaps between its marks, so its centre is a mean and needn't be a level. Weight in a distant band can pull a mark far out, and the centre too.", "Densities of states are of both spins, and are converged to about 5%, except beside narrow peaks and in dips. Those at the Fermi level are averaged over about 0.1 eV, so beside a steep edge they take in its tail.", "These states are calculated without spin–orbit coupling, which would split Au 5d."], "caution": "Some of these results are doubtful; see the notes after them.", "values": {"filled_shells": {"Pd 4d": {"electrons_per_atom": 9.5, "centre_eV": -2.17, "lower_mark_eV": -4.9, "upper_mark_eV": -1.0}, "Ag 4d": {"electrons_per_atom": 9.9, "centre_eV": -4.57, "lower_mark_eV": -6.2, "upper_mark_eV": -2.8}, "Au 5d": {"electrons_per_atom": 9.8, "centre_eV": -4.25, "lower_mark_eV": -6.2, "upper_mark_eV": -2.3}}, "states_at_the_fermi_level_per_eV_per_atom": 0.26, "mean_states_per_eV_per_atom_in_ranges_from_the_fermi_level": {"−1.5 to 0 eV": 0.41, "−0.3 to 0 eV": 0.28, "0 to 0.3 eV": 0.25, "0 to 1.5 eV": 0.26}, "shares_at_the_fermi_level_percent": {"Au 5d": 20, "Pd 4d": 10, "Ag 4d": 4, "the rest": 66}, "states_at_the_fermi_level_per_eV_per_atom_of_its_element": {"Pd 4d": 0.31, "Ag 4d": 0.045, "Au 5d": 0.081}}, "structure": {"cell": {"a": 5.021, "b": 5.021, "c": 8.72, "alpha": 107.33, "beta": 89.76, "gamma": 99.89}, "sites": [["Pd", "1a", 0, 0, 0], ["Ag", "1f", 0.5, 0, 0.5], ["Ag", "2i", 0.2517, 0.497, 0.2483], ["Au", "2i", 0.0024, 0.9994, 0.3308], ["Au", "2i", 0.2454, 0.4992, 0.9175], ["Au", "2i", 0.2498, 0.4987, 0.5825], ["Au", "2i", 0.498, 0.0007, 0.8354]], "relaxed_in": "r²SCAN", "starting_structure": "a calculated one from the Alexandria database"}, "ground_state": {"method": "r²SCAN", "program": "our DFT code", "energy_above_hull_meV_per_atom": 3, "magnetic_order": "none"}, "notes_on_the_results": {"notes": ["Within 1.5 eV of the Fermi level the density of states, per eV and atom and averaged over about 0.1 eV, is highest (1.10) at the lower end of that range. Within 1.5 eV of the Fermi level it is lowest (0.25) at +0.15 eV.", "The rest of the states lies in shells that aren't named, such as most elements' outer s, or in no orbital, as between the atoms. At the Fermi level it is so large that the named shells are a poor description. Most metals' empty p shells aren't projected on, so their neighbours' counts and shares take in part of that weight."]}, "run_times": {"this_property": ["Our DFT code, r²SCAN single point with density of states (12 atoms, 280 k-points, 1,456-point k-mesh for the density of states): 1.8 min on 16 vCPUs (AMD EPYC)."]}}